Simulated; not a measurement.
{"formula": "Co2NbSn", "space_group": "Fm-3m", "property": "shifts of the vibrations at Γ with pressure", "method": {"name": "harmonic modes at Γ, from force constants by displacements in r²SCAN, in cells with 2% less and more volume, with the shape and atoms relaxed, in the same magnetic order", "program": "The DFT code, with our own scripts for the modes and their slopes", "known_error": "In our only test on a metal, Sb, the slope was nearly twice the measured one, while in 14 insulators without moments, half of 62 measured slopes, all under 10 cm⁻¹ per GPa, were met within 0.4."}, "notes": ["A Grüneisen parameter is −d ln ν/d ln V, and a slope is that times the frequency over the bulk modulus, both at zero pressure and 0 K.", "In our tests on 20 non-magnetic metals in r²SCAN, 1.5 times the k-points along each axis changed the highest line's Grüneisen parameter by 3% or less in 18, and by 10 and 14% in the other two.", "In our tests, two codes' Grüneisen parameters differed by up to 0.15 for lines above 170 cm⁻¹, and mostly by up to 0.4 for those from 90 to 150, and none under 90 was compared.", "The k-points can move a metal's low modes far: in our tests a denser mesh raised one by half in one metal, and made a large imaginary one real in another.", "The values leave out spin–orbit coupling.", "The remaining notes are on the crystal's structure and ground state.", "r²SCAN puts the magnetic metals Cr, Fe and Co too low in energy beside many of their compounds, so one that has been made can seem unstable, most of all where that element is among its competing phases.", "r²SCAN can give a metal moments that are too large, or that the real one lacks, and can choose the wrong order."], "caution": "Some of these results are doubtful; see the notes after them.", "structure": {"cell": {"a": 6.161}, "sites": [["Co", "8c", 0.25, 0.25, 0.25], ["Nb", "4a", 0, 0, 0], ["Sn", "4b", 0.5, 0.5, 0.5]], "relaxed_in": "r²SCAN", "starting_structure": "a measured one from the Crystallography Open Database"}, "values": {"highest_mode_slope_cm-1_per_GPa": 2.3, "highest_mode_gruneisen_parameter": 2.07, "least_gruneisen_parameter_of_modes_from_50_cm-1": 1.86, "modes": [{"frequency_cm-1": 180, "symmetry": "T1u", "allowed_in": "infrared", "gruneisen_parameter": 2.55, "slope_cm-1_per_GPa": 2.5, "kinetic_energy_and_motion": "Nb 71%, Sn 21%"}, {"frequency_cm-1": 205, "symmetry": "T2g", "allowed_in": "Raman", "gruneisen_parameter": 1.86, "slope_cm-1_per_GPa": 2.0, "kinetic_energy_and_motion": "Co 100%"}, {"frequency_cm-1": 205, "symmetry": "T1u", "allowed_in": "infrared", "gruneisen_parameter": 2.07, "slope_cm-1_per_GPa": 2.3, "kinetic_energy_and_motion": "Co 56%, Sn 43%"}], "bulk_modulus_GPa": 187}, "ground_state": {"method": "r²SCAN", "program": "dft", "energy_above_hull_meV_per_atom": 95, "magnetic_order": "ferromagnetic"}, "notes_on_the_results": {"notes": ["If it's really a metal, free electrons largely hide the infrared lines.", "A separate calculation of its harmonic spectrum, by frozen waves, found no imaginary mode at its own wavevectors."]}, "run_times": {"this_property": ["r²SCAN relaxation in a fixed cell, 3 runs (4 atoms, 15×15×15 k-mesh, spin-polarised, 1 step): 6 s each on 16 vCPUs (AMD EPYC), summing to 18 s.", "r²SCAN finite-difference Γ-point phonons with their ground state, 3 runs (4 atoms, 15×15×15 k-mesh, spin-polarised): 74 to 92 s each on 16 vCPUs (Intel Xeon), summing to 4.3 min.", "Together these used 73 vCPU-minutes."]}}